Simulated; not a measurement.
{"formula": "SrCuAuGe2", "space_group": "I-4m2", "property": "plasma frequency and Fermi velocity", "method": {"name": "r²SCAN", "program": "The DFT code and BoltzTraP2 26.3.1", "known_error": "In our tests on 28 metals, its plasma frequencies missed the measured ones by 13% in the median and were mostly too high, most of all in the magnets Fe and FeSn, at 1.7 and 2.6 times the measured."}, "notes": ["BoltzTraP2 interpolated the bands from 180 irreducible k-points. The sums over the Fermi surface are at 300 K, without spin–orbit coupling. The plasma frequency is Drude's, unscreened. All electrons are taken to have one mean free path λ, which isn't calculated. Correlations that make electrons heavier are left out."], "structure": {"cell": {"a": 4.377, "c": 10.424}, "sites": [["Sr", "2a", 0, 0, 0], ["Cu", "2c", 0, 0.5, 0.25], ["Au", "2d", 0, 0.5, 0.75], ["Ge", "4e", 0, 0, 0.3786]], "relaxed_in": "r²SCAN", "starting_structure": "a calculated one from the Alexandria database"}, "values": {"plasma_frequency_eV": 5.7, "rms_fermi_velocity_1e5_m_per_s": 9.14, "resistivity_times_mean_free_path_1e-16_ohm_m2": 14.0, "lowest_plasma_frequency_eV": 5.14, "highest_plasma_frequency_eV": 6.69, "resistivity_times_mean_free_path_along_best_axis_1e-16_ohm_m2": 11.0, "resistivity_times_mean_free_path_along_worst_axis_1e-16_ohm_m2": 16.3}, "ground_state": {"method": "r²SCAN", "program": "dft", "energy_above_hull_meV_per_atom": 17, "magnetic_order": "none"}, "notes_on_the_results": {"notes": ["The plasma frequency is 5.14 eV in the ab plane and 6.69 along c, with a root mean square of 5.70. On their own k-mesh, these sums have 0.30 states per eV and atom at the Fermi level.", "The resistivity times λ is 16.3 × 10⁻¹⁶ Ω m² in the ab plane and 11.0 along c, with a harmonic mean of 14.0."]}, "run_times": {"this_property": ["r²SCAN single point with band energies, 3 runs (5 atoms, 512 k-points): from 18 s (bands at 89 k-points) to 32 s (bands at 320 k-points) on 4 vCPUs (AMD EPYC), summing to 73 s.", "BoltzTraP2, band interpolation and Boltzmann transport, 2 runs (5 atoms, 3 bands): 6 s (89 irreducible k-points) and 6 s (180 irreducible k-points) on 4 vCPUs (AMD EPYC).", "Together these used 5.7 vCPU-minutes."]}}